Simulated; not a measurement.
{"formula": "KCr(PO4)F", "space_group": "Pna2_1", "property": "relaxed structure and formation energy", "method": {"name": "r²SCAN+U (U = 1 eV on Cr)", "program": "dft", "known_error": "On oxides and halides with a U in our tests, it missed measured formation enthalpies by 0.03 eV per atom and volumes by 1% on average. Its competing phases and elements may have used any of our builds. Put on one zero, their energies agreed within 0.13 meV per atom in nine of ten, but about one magnetic run in fifty ended in another state."}, "notes": ["A learned potential took the relaxation's first steps, and DFT finished it. No distortion of lower symmetry was looked for, except any that an order of spins or orbitals brings, so the crystal may be unstable against one.", "The hull is built from a list of measured and predicted phases of these elements, in the same method. Most of those were relaxed by a learned potential and then loosely by DFT, which in a few left the potential's cell as it was.", "The energies of the metals with a U, and of O₂, F₂ and Cl₂, each have a shift that is fitted to measured formation enthalpies.", "In our tests on fluorides of Cr and Co, the method favoured the metal's higher valence by about 0.2 eV per metal atom, which bears on the energy above the hull.", "A label such as K1 counts that element's sites, in the structure's order.", "The formation energy is relative to bcc K, Cr's fitted energy, black P (measured enthalpies usually start from red P or else from white P, which lies higher), O₂'s fitted energy and F₂'s fitted energy.", "Our list of phases has no other structure of this formula, so none was compared.", "In our tests on oxides, the gap in r²SCAN with a U missed measured ones by 0.5 eV on average, and was about as often too wide as too narrow.", "r²SCAN+U can choose the wrong magnetic order, or give one to a crystal that really has none."], "caution": "Some of these results are doubtful; see the notes after them.", "values": {"formation_energy_eV_per_atom": -2.689, "energy_above_hull_meV_per_atom": 0, "band_gap_eV": 2.87, "gap_is_direct": false, "least_direct_gap_eV": 2.88, "density_g_per_cm3": 3.2, "volume_Å3_per_atom": 13.31, "magnetic_order": "ferromagnetic", "kind_of_order_is_decided_in_this_method": false, "net_moment_μB_per_formula_unit": 3.0, "dimensions_of_bonding": 3, "is_polar": true, "nearest_neighbours_Å": {"P–O": 1.53, "Cr–O": 1.92, "Cr–F": 1.94, "K–F": 2.65}, "neighbours": {"K1": "2 F at 2.68 and 3.04 Å and 7 O at 2.68 to 3.08 Å [1 more O at 3.68 Å]", "K2": "2 F at 2.65 and 2.95 Å, 7 O (6 at 2.67 to 3.09 and 1 at 3.49 Å) and 2 Cr at 3.50 and 3.60 Å [1 more O at 3.73 Å]", "Cr1": "4 O at 1.92 to 1.99 Å and 2 F at 1.96 and 1.97 Å [CrO₄F₂ octahedron, angles 86 to 95°]", "Cr2": "2 F at 1.94 and 1.95 Å and 4 O at 1.95 to 2.01 Å [CrF₂O₄ octahedron, angles 85 to 95°]", "P1 and P2": "4 O at 1.53 to 1.55 Å", "O1, O2, O6, O7 and O8": "1 P at 1.54 to 1.55 Å, 1 Cr at 1.92 to 1.99 Å (P–O–Cr 131 to 138°) and 2 K at 2.67 to 3.09 Å", "O3": "1 P at 1.53 Å, 1 Cr at 1.98 Å (P–O–Cr 130°) and 1 K at 3.08 Å", "O4": "1 P at 1.54 Å, 1 Cr at 2.01 Å (P–O–Cr 133°) and 2 K at 2.67 and 3.02 Å", "O5": "1 P at 1.53 Å, 1 Cr at 1.96 Å (P–O–Cr 138°) and 1 K at 3.49 Å", "F1": "2 Cr at 1.95 and 1.96 Å (129° apart) and 2 K at 2.65 and 3.04 Å", "F2": "2 Cr at 1.94 and 1.97 Å (128° apart) and 2 K at 2.68 and 2.95 Å"}, "shortest_distances_of_other_pairs_Å": {"K–P": 3.26, "K–Cr": 3.43, "Cr–Cr": 3.52, "K–K": 3.8}, "lowest_mixture_of_other_formulas": [{"formula": "KCrP2O7", "space_group": "P2_1/c", "share_of_atoms": 0.688, "formation_energy_eV_per_atom": -2.558, "structure_is_from": "the Materials Project"}, {"formula": "K3CrF6", "space_group": "P2_1/c", "share_of_atoms": 0.208, "formation_energy_eV_per_atom": -3.123, "structure_is_by_analogy": true}, {"formula": "Cr2O3", "space_group": "R-3c", "share_of_atoms": 0.104, "formation_energy_eV_per_atom": -2.375, "structure_is_from": "the Materials Project"}], "energy_above_that_mixture_meV_per_atom": -33}, "measured": ["Measured at an unlisted temperature: a = 12.776 Å, b = 6.346 Å and c = 10.555 Å (Zhurnal Neorganicheskoi Khimii 36, 1390, 1991; COD 1534942). The relaxed volume is 0.5% smaller. In the measured cell, the relaxed fractional coordinates put every atom within 0.07 Å of its measured place.", "Measured: volume 13.37 Å³/atom (diffraction)."], "structure": {"cell": {"a": 12.74, "b": 6.339, "c": 10.546}, "sites": [["K", "4a", 0.1045, 0.1989, 0], ["K", "4a", 0.1197, 0.7755, 0.2548], ["Cr", "4a", 0.1149, 0.499, 0.5528], ["Cr", "4a", 0.2473, 0.752, 0.8043], ["P", "4a", 0.0003, 0.3286, 0.3028], ["P", "4a", 0.1826, 0.0023, 0.5526], ["O", "4a", 0.0104, 0.5331, 0.6829], ["O", "4a", 0.0144, 0.4838, 0.4143], ["O", "4a", 0.0955, 0.8135, 0.8229], ["O", "4a", 0.0989, 0.1909, 0.2862], ["O", "4a", 0.1121, 0.1927, 0.5792], ["O", "4a", 0.1126, 0.8095, 0.5238], ["O", "4a", 0.2437, 0.5396, 0.9382], ["O", "4a", 0.2438, 0.456, 0.1655], ["F", "4a", 0.2278, 0.5296, 0.6783], ["F", "4a", 0.2276, 0.4779, 0.4252]], "relaxed_in": "r²SCAN+U (U = 1 eV on Cr)", "before_relaxation": {"source": "a measured one from the Crystallography Open Database", "space_group": "Pna2_1", "cell": {"a": 12.776, "b": 6.346, "c": 10.555}, "sites": [["K", "4a", 0.1042, 0.1951, 0], ["K", "4a", 0.1192, 0.7785, 0.2549], ["Cr", "4a", 0.1178, 0.4993, 0.5582], ["Cr", "4a", 0.2463, 0.753, 0.8111], ["P", "4a", 0.0013, 0.3311, 0.3087], ["P", "4a", 0.1818, 0.003, 0.5595], ["O", "4a", 0.0097, 0.5346, 0.6892], ["O", "4a", 0.0156, 0.4852, 0.4216], ["O", "4a", 0.0939, 0.8103, 0.8293], ["O", "4a", 0.0998, 0.1972, 0.2931], ["O", "4a", 0.1109, 0.1928, 0.5853], ["O", "4a", 0.1127, 0.8095, 0.5298], ["O", "4a", 0.245, 0.5438, 0.9468], ["O", "4a", 0.2468, 0.4605, 0.174], ["F", "4a", 0.2243, 0.5302, 0.6868], ["F", "4a", 0.2262, 0.4719, 0.4328]]}}, "notes_on_the_results": {"notes": ["Through its 4 O and 2 F, each Cr shares corners with 2 Cr (Cr–F–Cr 128 to 129°) and 4 P. Through its 4 O, each P shares corners with 4 Cr. That count leaves out K.", "The relaxed crystal is itself among the listed phases, one from the Materials Project, and the Materials Project or the COD lists a sample in its space group.", "The magnetic order is undecided, since the lowest states are too close to rank with confidence.", "The gap depends on the order: in r²SCAN+U and on the same k-points, another state, with opposed spins and no net moment, has a gap that is 0.10 eV wider.", "Occupations of the d shells' natural orbitals, out of 1 for each spin, with U = 1 eV on Cr: Cr1, majority 0.98 × 3, 0.28, 0.26 and minority 0.22, 0.20, 0.10, 0.08 × 2; Cr2, majority 0.98 × 3, 0.30, 0.24 and minority 0.24, 0.19, 0.10, 0.08, 0.07.", "The band gap is indirect, from a point near k = (0.5, 0.5, 0.33) to Γ. Both edges of the gap belong to the majority spin. The least direct gap within one spin lies at a point near k = (0, 0.2, 0). Here k is in the reciprocal axes of the conventional cell."]}, "run_times": {"relaxation_and_ground_state": ["The learned potential PET-OMat, first guess at the structure, which DFT may not use (64 atoms): 18 s on 4 vCPUs (AMD EPYC).", "r²SCAN+U single point, 3 runs (64 atoms, spin-polarised): from 32 s (12 k-points) to 1.9 min (54 k-points) on 16 vCPUs (AMD EPYC), summing to 3.9 min.", "r²SCAN+U relaxation (64 atoms, 12 k-points, spin-polarised, 5 steps): 6 s on one H100 GPU.", "r²SCAN+U single point (64 atoms, 12 k-points, light settings): 88 s on 4 vCPUs (AMD EPYC).", "r²SCAN+U single point, 49 runs (spin-polarised): from 17 s (64 atoms, 12 k-points, light settings) to 2.2 min (64 atoms, 54 k-points) on 16 vCPUs, summing to 26 min.", "r²SCAN+U single point with band energies, 2 runs (64 atoms, 54 k-points, spin-polarised): 2.5 min (bands at 22 k-points) and 3.1 min (bands at 41 k-points) on 16 vCPUs (AMD EPYC).", "Together these used 9.5 vCPU-hours and 6 s of an H100."]}}